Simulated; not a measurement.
{"formula": "TbMnO3", "space_group": "Pnma", "property": "the electronic and static permittivities, Born charges and optical vibrations at Γ", "method": {"name": "the dielectric response, starting from the crystal as relaxed in r²SCAN+D4", "program": "our DFT code", "run_in": "r²SCAN+D4, with HSE06's ε∞", "as_run": ["Our DFT code calculated the vibrations at Γ and the Born charges in r²SCAN+D4, from the forces and the Berry phases with atoms moved, for the relaxed crystal, in its magnetic order. Perturbation theory here doesn't take that functional with spin, so the electronic permittivity is HSE06's, on the same structure. In our tests HSE06's electronic permittivity was 5% below the measured one in MnO, and 7 to 25% below PBEsol+U's in four oxides."], "by_quantity": ["birefringence: HSE06, on the structure from r²SCAN+D4, of the electrons alone, at long wavelengths; in size", "electronic permittivity: HSE06, on the structure from r²SCAN+D4", "refractive index: HSE06, on the structure from r²SCAN+D4, of the electrons alone, at long wavelengths"], "in_general": "Perturbation theory gives the electronic permittivity and, except in most magnets, the Born charges. Where it can't take the ground state's functional, another stands in. Harmonic vibrations give the ions' part. Against measurements, r²SCAN's electronic permittivity was typically 5% off (HSE06's 2%), at worst 31% high or 66% low, and the top frequency 3%. Across 120 crystals, r²SCAN's static permittivity was typically 4% off below 20, and 21% above. Our DFT code gives the electrons' response and force constants. A repeat uses VASP. Our own scripts take slopes where runs give only forces or Berry phases, impose symmetry and sum rules, find the modes, and apply Gonze and Lee's formulas.", "caveats": ["Our PAW files hold the 4f electrons of Tb in the core, as those of a trivalent ion, so its 4f moments and levels are left out unless a method treats that shell by name."]}, "notes": ["Our DFT code calculated the vibrations at Γ and the Born charges in r²SCAN+D4, from the forces and the Berry phases with atoms moved, for the relaxed crystal, in its magnetic order. Perturbation theory here doesn't take that functional with spin, so the electronic permittivity is HSE06's, on the same structure. In our tests HSE06's electronic permittivity was 5% below the measured one in MnO, and 7 to 25% below PBEsol+U's in four oxides."], "structure": {"cell": {"a": 5.819, "b": 7.359, "c": 5.26}, "sites": [["Tb", "4c", 0.0837, 0.25, 0.4813], ["Mn", "4a", 0, 0, 0], ["O", "4c", 0.4664, 0.25, 0.6091], ["O", "8d", 0.1755, 0.5525, 0.7028]], "relaxed_in": "r²SCAN+D4", "starting_structure": "a measured one from the Crystallography Open Database"}, "values": {"electronic_permittivity": "4.93 (in HSE06, on the structure from r²SCAN+D4)", "static_permittivity": 17.1, "refractive_index": "2.22 (in HSE06, on the structure from r²SCAN+D4)", "birefringence": "0.091 (in HSE06, on the structure from r²SCAN+D4)", "lowest_optical_vibration_at_Γ_in_cm⁻¹": "86 (in r²SCAN+D4)", "highest_vibration_at_Γ_without_the_longitudinal_shift_in_cm⁻¹": "653 (in r²SCAN+D4)", "highest_vibration_at_Γ_with_the_longitudinal_shift_in_cm⁻¹": 735}, "notes_on_the_results": {"notes": ["Electronic permittivity ε∞, with the ions held: 4.83 along a, 4.78 along b and 5.18 along c, with a mean of 4.93. Well below the gap and above the vibrations, the mean gives a refractive index of 2.220, and the birefringence is 0.091.", "Born charges in e, as means over directions: Tb +3.87 (principal values +3.59, +3.74 and +4.29), Mn +3.44 (principal values +2.58, +3.75 and +3.99), O1 −2.40 (principal values −3.35, −2.05 and −1.79), O2 −2.46 (principal values −3.25, −2.13 and −1.99).", "Static permittivity, with the ions free and the cell held: 14.7 along a, 16.0 along b and 20.5 along c, with a mean of 17.1. Of the 12.1 that the ions add to the mean, 1.71 comes from the vibration at 261 cm⁻¹ (kinetic energy 46% O and 46% Mn), 1.59 from that at 229 cm⁻¹ (71% Mn, 17% O and 12% Tb) and 1.56 from that at 375 cm⁻¹ (73% O and 26% Mn). The lowest vibration that adds 0.1 or more is at 169 cm⁻¹ (53% Mn, 30% Tb and 16% O), and adds 0.99. The polar vibrations' mean frequency, weighted by what each adds and taken over inverse squares, is 252 cm⁻¹.", "Optical vibrations at Γ, without the longitudinal shift, run from 86 to 653 cm⁻¹, and number 57. The lowest one's kinetic energy is 84% Tb and 12% Mn, and the highest one's 98% O. With the field that a long polar wave brings, the highest frequency in any direction is 735 cm⁻¹, and that vibration's kinetic energy is 79% O and 20% Mn.", "For comparison, the crystal was relaxed again and calculated wholly in PBEsol, with a U of 3.9 eV on Mn, without dispersion forces. Its volume there is 0.7% larger. That gives a mean electronic permittivity of 6.25 and a static one of 18.1, with the lowest vibration at 85 cm⁻¹."]}, "run_times": {"this_calculation": ["Our DFT code, r²SCAN+D4 finite-difference Γ-point phonons with their ground state (20 atoms, 96 k-points, spin-polarised): 14 min on 16 vCPUs (Intel Xeon).", "Our DFT code, r²SCAN+D4 single point with Berry-phase polarisation, 18 runs (20 atoms, 245 k-points, spin-polarised): 61 s to 5.9 min each on 16 vCPUs, summing to 50 min.", "Our DFT code, HSE06 single point (20 atoms, 36 k-points, spin-polarised): 3.4 min on 16 vCPUs (AMD EPYC).", "Our DFT code, HSE06 DFPT permittivity and Born charges with their ground state (20 atoms, 36 k-points, spin-polarised): 28 min on 32 vCPUs (AMD EPYC).", "Our DFT code, PBEsol+U single point, 4 runs (20 atoms, spin-polarised): from 16 s (24 k-points, light settings) to 39 s (54 k-points) on 4 vCPUs (Intel Xeon), summing to 1.8 min.", "Our DFT code, PBEsol+U single point (20 atoms, 160 k-points, spin-polarised): 21 s on 16 vCPUs (Intel Xeon).", "Our DFT code, PBEsol+U search for the lowest filling of the orbitals, 2 runs (20 atoms, 18 k-points, spin-polarised, light settings): 10 to 24 s each on 4 vCPUs (Intel Xeon).", "Our DFT code, PBEsol+U relaxation (20 atoms, 54 k-points, spin-polarised, 8 steps): 35 s on 16 vCPUs (AMD EPYC).", "Our DFT code, PBEsol+U single point with band energies, 3 runs (20 atoms, 160 k-points, spin-polarised): from 22 s (bands at 9 k-points) to 31 s (bands at 97 k-points) on 16 vCPUs (Intel Xeon), summing to 76 s.", "Our DFT code, PBEsol+U DFPT Γ-point phonons, permittivity and Born charges with their ground state (20 atoms, 72 k-points, 288-point k-mesh for the field's response in a reduced basis, spin-polarised): 30 min on 16 vCPUs (Intel Xeon).", "Together these used 41 vCPU-hours."]}}